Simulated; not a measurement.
{"formula": "GeO2", "space_group": "P3_121", "property": "piezoelectric response", "method": {"name": "r²SCAN, from the Berry phases and stresses of strained cells, the Born charges and the vibrations at Γ, at 0 K", "program": "dft", "known_error": "In our tests of r²SCAN on three crystals like wurtzite, d₃₃ was 2 to 20% from the measured one, and a soft crystal's coefficients, or those whose electrons' and atoms' parts largely cancel, can be much further off."}, "notes": ["The coefficients are the independent ones of one domain, in Voigt's notation, with x along a and y in the plane of a and b. e is for a held strain, and d for a free crystal.", "The remaining notes are on the crystal's structure and ground state.", "A real form can lie above another if it is made at high pressure or temperature. DFT can also misrank two forms, as r²SCAN puts rutile above anatase, and hcp Co above bcc.", "The gap in r²SCAN is typically 20 to 30% too narrow, by our tests."], "structure": {"cell": {"a": 4.988, "c": 5.675}, "sites": [["Ge", "3a", 0.451, 0, "1/3"], ["O", "6c", 0.093, 0.6968, 0.4232]], "relaxed_in": "r²SCAN", "starting_structure": "a measured one from the Crystallography Open Database"}, "values": {"largest_longitudinal_e_C_per_m2": 0.25, "largest_longitudinal_d_pC_per_N": 6.5, "largest_shear_d_pC_per_N": 13.5, "size_of_hydrostatic_d_pC_per_N": 0.0, "largest_longitudinal_g_mV_m_per_N": 116, "largest_thickness_coupling_k2_percent": 1.9, "largest_shear_thickness_coupling_k2_percent": 6.8, "largest_clamped_film_e31f_C_per_m2": 0.44, "largest_harvesting_figure_GPa": 3.6, "e_C_per_m2": {"e11": 0.25, "e14": -0.17}, "d_pC_per_N": {"d11": 6.5, "d14": -5.1}, "elastic_constants_GPa": {"C11": 62.3, "C12": 23.8, "C13": 25.4, "C33": 111, "C44": 34.2, "C14": 0.0}}, "measured": ["Measured: C11 68.1 GPa (single crystal, Brillouin scattering).", "Measured: C11 64 GPa (single crystal, Brillouin scattering).", "Measured: C12 22 GPa (single crystal, Brillouin scattering).", "Measured: C12 25.1 GPa (single crystal, Brillouin scattering).", "Measured: C13 32 GPa (single crystal, Brillouin scattering).", "Measured: C33 118.8 GPa (single crystal, Brillouin scattering).", "Measured: C33 118 GPa (single crystal, Brillouin scattering).", "Measured: C44 37 GPa (single crystal, Brillouin scattering).", "Measured: C44 38.6 GPa (single crystal, Brillouin scattering)."], "ground_state": {"method": "r²SCAN", "program": "dft", "energy_above_hull_meV_per_atom": 58, "magnetic_order": "none"}, "notes_on_the_results": {"notes": ["The longitudinal e is largest in size along a, at +0.25 C/m². Of that, −0.20 comes from the electrons with the atoms held, and +0.45 from the atoms' shifts, to which the vibration at 841 cm⁻¹ (90% O and 10% Ge, by kinetic energy) gives +0.35.", "A plate's most nearly longitudinal thickness vibration has a coupling k² of up to 1.9%, with the plate's normal along a. Along it, the static permittivity with the cell held is 5.9, and the stiffness against stretching is 62 GPa. A shear thickness vibration's k² is up to 6.8%, with the normal along (x, y, z) = (0.00, −0.97, 0.22).", "In a film that its substrate holds in the plane, the transverse coefficient e₃₁,f, which is the charge on its faces for a stretch in the plane, is up to 0.44 C/m² in size, with the film's normal along a. The harvesting figure e₃₁,f²/ε is up to 3.6 GPa, with the normal along a, where the film's relative permittivity is 6.0.", "In size, the largest longitudinal d is 6.5 pC/N, along a. The largest voltage coefficient g of a plate with electrodes on its faces, which is d over the free crystal's permittivity, both along its normal, is 116 mV m/N, along a. The largest shear coefficient of any cut is 13.5 pC/N in size, with the field along (x, y, z) = (0.00, −0.98, 0.19), and the shear in a plane that contains the field. The crystal isn't polar, so an equal pressure on all sides gives no polarisation.", "The remaining notes are on the crystal's structure and ground state.", "The crystal lies 58 meV per atom above another structure of this formula, one from the Materials Project in space group P4_2/mnm."]}, "run_times": {"this_property": ["r²SCAN DFPT Γ-point phonons, permittivity and Born charges with their ground state (9 atoms, 100 k-points, 144-point k-mesh for the field's response in a reduced basis): 72 s on 16 vCPUs (AMD EPYC).", "r²SCAN single point with Berry-phase polarisation, 5 runs (9 atoms, 5×5×5 k-mesh): 6 to 14 s each on 4 vCPUs (AMD EPYC), summing to 59 s.", "Together these used 23 vCPU-minutes."]}}